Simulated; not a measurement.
{"material": "amorphous Sb₃₃In₁₁Se₅₆", "family": "infrared chalcogenide glasses", "design": {"base": "Se", "second": "Sb", "second_percent": 33, "third": "In", "third_percent": 11, "fourth": null, "fourth_percent": 0}, "nominal_atomic_percent": {"In": 11.0, "Sb": 33.0, "Se": 56.0}, "method": "One cell of this glass, which learned potentials quenched from the melt and DFT then relaxed. One cell's values scatter about the glass's. The melts were cooled under a load, which was chosen to bring six trial glasses near their measured densities. So fast a quench leaves more disorder than a real glass has, and the composition may really crystallise or unmix. VASP then calculated the cells in r²SCAN+rVV10 at one k-point, without spin. A cell counts as relaxed if no force is over 0.15 eV/Å. A learned potential proposes how the ions follow a strain or a field, and directions in which it slides are pinned. That can leave one cell's modulus a fifth too high. The moduli are Voigt's averages, an upper bound. Neighbours are counted within 0.4 Å of the sum of their covalent radii but not across four-membered rings, and their means are over the atoms. The mean bond length averages each kind of bond's median. The formation energy is from the elements' crystals and molecules, whose runs had their own cutoff and k-meshes, with no correction. The electrons' responses are plain r²SCAN's. The spectrum is of independent electrons on a finer mesh, with the empty bands raised by HSE06's shift. Tauc's line is fitted where α is 100,000 to 400,000 per cm. The index is at 1550 nm, from that spectrum alone. The index leaves out the defects' absorption, below the Tauc gap or under 0.25 eV in r²SCAN. A nearly gapless cell's index can be a fifth from the others'.", "check_against_measurements": {"summary": "Against measurements on chalcogenide films and glasses, this method's mean error, and its root-mean-square error in a change, were: density 3% low and 4% (32 cases, and 1 with no value); Young's modulus 14% low and 20% (32 cases); index 7% high and 11% (18 cases); dielectric constant κ 4% high and 24% (8 cases, and 2 with no value); Tauc gap 22% low and 29% (27 cases). Over amorphous materials of all sorts, they were 1% high and 2% for 50 bond lengths, and 1% high and 13% for 53 coordination numbers. Between like materials the Tauc gap did no better than predicting no change. There were too few cases to judge dielectric constant κ. No formation energy or thermal conductivity was compared.", "properties": {"density": {"bar": "met", "least_change_taken_as_resolved": "10%"}, "Young's modulus": {"bar": "missed, with an error in a change of 20%, against a bar of 13% and 44% for predicting no change", "least_change_taken_as_resolved": "22%"}, "refractive index": {"bar": "missed, with an error in a change of 11%, against a bar of 3.5% and 22% for predicting no change", "least_change_taken_as_resolved": "13%"}, "mean bond length": {"bar": "missed, with an error in a change of 2.7% among films, against a bar of 2% and 22% for predicting no change", "least_change_taken_as_resolved": "4%"}, "mean coordination number": {"bar": "missed, with an error in a change of 13% (15% among films), against a bar of 10% and 69% for predicting no change", "least_change_taken_as_resolved": "17%"}}, "failed": {"Tauc gap, between like materials": "an error in a change of 29%, against a bar of 9% and 24% for predicting no change"}}, "atoms_in_the_cell": {"In": 11, "Sb": 33, "Se": 56}, "density_g_per_cm3": 5.404, "youngs_modulus_gpa": 23.076, "mean_coordination": 2.88, "mean_bond_length_angstrom": 2.687, "formation_energy_ev_per_atom": -0.276, "static_dielectric_constant": 38.246, "refractive_index": 3.507, "tauc_gap_ev": 1.102, "bulk_modulus_gpa": 19.395, "shear_modulus_gpa": 8.864, "electronic_dielectric_constant": 11.581, "hse06_gap_between_levels_at_gamma_ev": 1.203, "failures": [], "structure_from_the_learned_potential": {"cubic_cell_side_angstrom": 14.361, "positions_angstrom": {"In": [[8.781, 0.063, 7.038], [0.008, 10.055, 3.18], [4.195, 0.761, 13.325], [13.814, 10.41, 9.934], [3.521, 10.647, 4.662], [3.742, 10.359, 0.66], [7.63, 9.356, 6.87], [2.961, 11.201, 8.898], [0.108, 2.513, 12.717], [13.656, 2.109, 2.295], [4.668, 7.174, 8.413]], "Sb": [[7.06, 10.749, 3.382], [6.914, 8.362, 11.05], [3.683, 7.045, 13.052], [3.414, 3.576, 1.351], [12.193, 11.995, 6.435], [4.543, 3.055, 6.36], [6.454, 0.121, 10.079], [7.631, 1.291, 3.627], [10.692, 13.513, 3.46], [14.32, 13.984, 9.075], [10.148, 12.491, 9.992], [3.484, 3.661, 10.303], [1.808, 12.378, 12.291], [13.621, 4.36, 8.832], [11.147, 11.984, 14.111], [11.414, 4.877, 2.96], [8.11, 5.396, 8.397], [8.203, 11.611, 13.763], [1.703, 13.625, 2.072], [4.178, 0.954, 4.404], [10.178, 8.408, 1.622], [8.613, 6.012, 12.816], [2.663, 14.044, 6.525], [9.009, 5.407, 4.477], [11.205, 3.676, 13.903], [9.868, 1.958, 10.766], [0.389, 8.498, 6.617], [14.106, 8.614, 13.85], [0.701, 4.922, 4.455], [5.509, 6.781, 1.966], [0.692, 6.464, 10.315], [1.716, 3.677, 6.857], [11.062, 6.963, 11.358]], "Se": [[0.29, 2.274, 10.093], [11.878, 1.42, 12.812], [9.075, 6.015, 1.03], [0.542, 11.471, 7.723], [4.159, 1.198, 8.148], [1.603, 0.555, 13.598], [13.37, 7.903, 1.846], [9.739, 1.651, 5.098], [1.958, 9.838, 10.927], [1.281, 12.302, 4.35], [0.573, 1.331, 6.384], [13.385, 6.326, 12.666], [3.11, 7.764, 1.353], [8.767, 10.105, 11.694], [11.212, 10.608, 8.404], [2.272, 6.63, 7.715], [5.361, 2.314, 11.582], [1.949, 2.151, 3.159], [6.556, 14.036, 5.33], [11.887, 9.711, 12.926], [13.991, 3.943, 0.535], [12.942, 3.311, 4.553], [11.233, 4.648, 10.164], [4.81, 11.908, 2.525], [10.144, 5.279, 6.791], [7.899, 12.418, 8.63], [12.586, 9.728, 5.198], [9.692, 12.134, 5.447], [4.461, 12.557, 12.937], [11.337, 11.151, 2.212], [1.183, 11.162, 0.84], [7.718, 1.962, 8.743], [5.112, 5.8, 10.603], [2.175, 4.298, 12.418], [13.388, 6.437, 5.775], [2.522, 13.655, 10.074], [6.466, 6.425, 6.669], [9.605, 7.996, 4.115], [5.531, 9.556, 9.127], [5.047, 9.29, 13.019], [5.616, 8.858, 4.38], [13.531, 13.988, 1.801], [11.113, 0.17, 8.62], [5.398, 5.37, 14.064], [1.928, 8.557, 4.355], [5.242, 1.772, 1.077], [10.625, 2.623, 1.868], [8.911, 7.733, 9.321], [7.692, 9.532, 1.068], [4.559, 11.621, 6.861], [8.604, 3.389, 12.854], [8.554, 13.753, 2.019], [8.41, 0.031, 11.927], [13.195, 7.974, 9.172], [13.33, 12.678, 11.207], [4.569, 4.809, 3.381]]}}, "structure_relaxed_by_dft": {"cubic_cell_side_angstrom": 14.393, "positions_angstrom": {"In": [[8.739, 0.022, 7.078], [14.043, 9.95, 3.279], [4.279, 0.816, 13.353], [14.05, 10.417, 10.12], [3.342, 10.617, 4.524], [3.371, 10.425, 0.256], [7.615, 9.507, 6.889], [3.014, 11.333, 8.824], [0.163, 2.399, 12.839], [13.795, 2.197, 2.331], [4.747, 7.292, 8.414]], "Sb": [[6.81, 10.832, 3.419], [6.988, 8.413, 11.109], [3.76, 6.99, 12.867], [3.47, 3.661, 1.267], [12.153, 11.993, 6.497], [4.576, 3.054, 6.144], [6.386, 0.191, 10.14], [7.674, 1.373, 3.65], [10.625, 13.587, 3.549], [0.03, 13.951, 9.245], [10.174, 12.53, 10.061], [3.49, 3.694, 10.285], [2.341, 12.211, 12.441], [13.657, 4.329, 8.906], [11.366, 11.951, 14.278], [11.374, 4.846, 2.939], [8.244, 5.551, 8.443], [8.363, 11.722, 13.842], [1.469, 13.429, 2.21], [4.067, 0.888, 4.289], [10.169, 8.395, 1.633], [8.577, 6.032, 12.795], [2.651, 14.101, 6.544], [8.933, 5.369, 4.435], [11.219, 3.613, 13.852], [9.841, 1.927, 10.614], [0.506, 8.498, 6.675], [14.106, 8.551, 13.983], [0.716, 4.984, 4.55], [5.385, 6.969, 1.77], [0.685, 6.455, 10.436], [1.803, 3.641, 6.885], [11.025, 7.067, 11.277]], "Se": [[0.388, 2.276, 10.193], [11.97, 1.373, 12.809], [8.957, 6.06, 0.99], [0.51, 11.502, 7.835], [4.244, 1.306, 8.07], [1.724, 0.486, 13.756], [13.212, 7.732, 1.868], [9.808, 1.587, 5.131], [2.251, 9.87, 10.931], [1.128, 12.333, 4.567], [0.585, 1.344, 6.461], [13.424, 6.325, 12.677], [2.937, 7.76, 1.043], [8.871, 10.128, 11.819], [11.249, 10.658, 8.517], [2.343, 6.684, 7.748], [5.405, 2.435, 11.583], [1.991, 2.32, 3.218], [6.554, 14.182, 5.343], [11.908, 9.668, 13.06], [14.052, 3.998, 0.523], [12.955, 3.384, 4.583], [11.329, 4.675, 10.229], [4.565, 11.833, 2.38], [10.124, 5.075, 6.689], [7.883, 12.457, 8.742], [12.492, 9.644, 5.409], [9.643, 12.143, 5.512], [4.966, 12.783, 12.579], [11.239, 11.126, 2.342], [0.692, 11.108, 1.151], [7.764, 2.018, 8.735], [5.237, 5.791, 10.521], [2.177, 4.329, 12.419], [13.472, 6.401, 6.074], [2.597, 13.735, 9.995], [6.567, 6.493, 6.682], [9.602, 7.934, 4.139], [5.634, 9.65, 9.21], [5.437, 9.005, 13.183], [5.513, 8.769, 4.238], [13.416, 14.133, 1.86], [11.095, 0.157, 8.631], [5.349, 5.279, 14.032], [1.758, 8.508, 4.254], [5.328, 1.845, 1.1], [10.639, 2.602, 1.829], [9.218, 7.869, 9.121], [7.76, 9.749, 1.168], [4.549, 11.449, 6.716], [8.653, 3.428, 12.802], [8.508, 13.798, 2.044], [8.396, 0.138, 11.962], [13.304, 8.052, 9.275], [13.492, 12.63, 11.391], [4.516, 5.015, 3.277]]}}, "run_times": ["melt and quench on a learned NEP in LAMMPS, and an anneal on PET-MAD-S 1.6, 6 runs (100 atoms): 1,189 to 2,197 s each on 4 vCPUs (AMD EPYC).", "r²SCAN+rVV10 relaxation in VASP, 6 runs (100 atoms): 815 to 1,706 s each on 16 vCPUs (AMD EPYC, Intel Xeon).", "r²SCAN response to a field in VASP, 4 runs (100 atoms): 2,097 to 3,940 s each on 16 vCPUs (AMD EPYC).", "r²SCAN+rVV10 force constants in VASP, 4 runs (100 atoms): 498 to 772 s each on 16 vCPUs (AMD EPYC).", "r²SCAN+rVV10 elastic constants in VASP, 6 runs (100 atoms): 589 to 1,588 s each on 16 vCPUs (AMD EPYC, Intel Xeon).", "HSE06 levels in VASP, 4 runs (100 atoms): 148 to 294 s each on 16 vCPUs (AMD EPYC, Intel Xeon).", "r²SCAN optical spectrum in VASP, 4 runs (100 atoms): 462 to 715 s each on 16 vCPUs (AMD EPYC)."]}